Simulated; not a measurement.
{"formula": "Hg2Cd3SeS4", "space_group": "I-4m2", "property": "infrared spectrum", "method": {"name": "r²SCAN+rVV10, from the harmonic vibrations at Γ and the Born charges, with the response to a field in r²SCAN", "program": "dft", "known_error": "In our tests of r²SCAN on 200 measured infrared and Raman lines of 41 crystals, half of the frequencies were within 1.6% and nine in ten within 7%, soft ones worst, but no intensity was compared with a measurement."}, "notes": ["By symmetry, the optical modes are 4A1, seen in Raman spectra alone; and 5B2 + 9E, seen in both Raman and infrared spectra.", "Only a few kinds of bond are examined in naming a mode's motion, so it may also stretch others.", "The lines are at their harmonic, transverse frequencies. Stability away from Γ wasn't calculated. Intensities are areas, averaged over directions and for a mole of the formula as it's written. A relative one has the largest as 100, and is null where symmetry forbids the line. Brackets give the direction of the field that is absorbed. Only the main shares of the kinetic energy are given.", "The values leave out spin–orbit coupling."], "caution": "Some of these results are doubtful; see the notes after them.", "values": {"infrared_active_lines": 14, "strongest_line_cm-1": 218, "its_intensity_km_per_mol": 805, "total_intensity_km_per_mol": 3139, "highest_polar_longitudinal_frequency_cm-1": 288, "lines": [{"frequency_cm-1": 9, "symmetry": "E (⊥ c)", "relative_intensity": 0, "raman_active": true, "kinetic_energy": "Hg 87%"}, {"frequency_cm-1": 30, "symmetry": "E (⊥ c)", "relative_intensity": 1, "raman_active": true, "kinetic_energy": "Hg 43%, Cd 43%"}, {"frequency_cm-1": 42, "symmetry": "E (⊥ c)", "relative_intensity": 0, "raman_active": true, "kinetic_energy": "Cd 83%, S 16%"}, {"frequency_cm-1": 50, "symmetry": "E (⊥ c)", "relative_intensity": 0, "raman_active": true, "kinetic_energy": "Cd 86%"}, {"frequency_cm-1": 70, "symmetry": "B2 (∥ c)", "relative_intensity": 0, "raman_active": true, "kinetic_energy": "Cd 46%, Hg 37%"}, {"frequency_cm-1": 74, "symmetry": "A1", "relative_intensity": null, "raman_active": true, "kinetic_energy": "Hg 57%, Cd 32%"}, {"frequency_cm-1": 112, "symmetry": "A1", "relative_intensity": null, "raman_active": true, "kinetic_energy": "Cd 54%, Hg 40%"}, {"frequency_cm-1": 134, "symmetry": "B2 (∥ c)", "relative_intensity": 0, "raman_active": true, "kinetic_energy": "Cd 92%"}, {"frequency_cm-1": 143, "symmetry": "E (⊥ c)", "relative_intensity": 70, "raman_active": true, "kinetic_energy": "Se 75%, Hg 18%"}, {"frequency_cm-1": 167, "symmetry": "B2 (∥ c)", "relative_intensity": 42, "raman_active": true, "kinetic_energy": "Se 74%, Hg 16%"}, {"frequency_cm-1": 218, "symmetry": "E (⊥ c)", "relative_intensity": 100, "raman_active": true, "kinetic_energy": "S 85%", "motion": "stretches Hg–S"}, {"frequency_cm-1": 236, "symmetry": "B2 (∥ c)", "relative_intensity": 84, "raman_active": true, "kinetic_energy": "S 73%, Cd 16%", "motion": "stretches Cd–S"}, {"frequency_cm-1": 243, "symmetry": "E (⊥ c)", "relative_intensity": 86, "raman_active": true, "kinetic_energy": "S 82%, Cd 18%", "motion": "stretches Cd–S"}, {"frequency_cm-1": 260, "symmetry": "E (⊥ c)", "relative_intensity": 0, "raman_active": true, "kinetic_energy": "S 84%", "motion": "stretches Cd–S"}, {"frequency_cm-1": 273, "symmetry": "E (⊥ c)", "relative_intensity": 2, "raman_active": true, "kinetic_energy": "S 87%", "motion": "stretches Cd–S"}, {"frequency_cm-1": 275, "symmetry": "A1", "relative_intensity": null, "raman_active": true, "kinetic_energy": "S 92%", "motion": "stretches Cd–S and Hg–S"}, {"frequency_cm-1": 282, "symmetry": "B2 (∥ c)", "relative_intensity": 3, "raman_active": true, "kinetic_energy": "S 91%", "motion": "stretches Cd–S"}, {"frequency_cm-1": 287, "symmetry": "A1", "relative_intensity": null, "raman_active": true, "kinetic_energy": "S 92%", "motion": "stretches Cd–S"}]}, "structure": {"cell": {"a": 4.186, "c": 29.56}, "sites": [["Hg", "4e", 0, 0, 0.1953], ["Cd", "2a", 0, 0, 0], ["Cd", "4e", 0, 0, 0.4029], ["Se", "2c", 0, 0.5, 0.25], ["S", "4f", 0, 0.5, 0.0486], ["S", "4f", 0, 0.5, 0.6455]], "relaxed_in": "r²SCAN+rVV10", "starting_structure": "a calculated one, made by putting other elements into a structure from the Materials Project or the Crystallography Open Database and relaxing it with the learned potential PET-OMat"}, "ground_state": {"method": "r²SCAN+rVV10", "program": "dft", "energy_above_hull_meV_per_atom": 20, "magnetic_order": "none"}, "notes_on_the_results": {"notes": ["The second strongest line, at 243 cm⁻¹, is 86% as strong as the strongest, so a small error could make them change places.", "The Born charges, as means over directions and each element's atoms, are 2.69 for Hg, 2.33 for Cd, −2.38 for Se and −2.49 for S.", "The lowest vibration at Γ, at 9 cm⁻¹, is too near zero to tell whether the crystal would distort.", "The remaining notes are on the crystal's structure and ground state.", "In r²SCAN+rVV10, a gap as narrow as this crystal's is often half the real one, or less."]}, "run_times": {"this_property": ["r²SCAN+rVV10 finite-difference Γ-point phonons with their ground state (10 atoms, 243 k-points): 2.7 min on 16 vCPUs (AMD EPYC).", "r²SCAN DFPT permittivity and Born charges with their ground state (10 atoms, 243 k-points, further k-points of its own for the field's response): 78 s on 16 vCPUs (AMD EPYC).", "Together these used 64 vCPU-minutes."]}}